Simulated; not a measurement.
{"formula": "PdGeS", "space_group": "Pca2_1", "property": "elastic stiffness", "method": {"name": "r²SCAN, from the stresses under strains of about 1% with the atoms relaxed, at 0 K", "program": "dft", "known_error": "In our tests of r²SCAN on semiconductors and insulators without moments, the bulk modulus was typically 6% from the measured one (167 crystals), and the shear modulus 4%, mostly too high (57)."}, "notes": ["The constants are the independent ones, in Voigt's notation, with x along a and y in the plane of a and b.", "The first three moduli are a polycrystal's, as Hill's means of Reuss's and Voigt's bounds, and they give the sound speeds and the Debye temperature. The hydrostatic bulk modulus is a single crystal's, in the limit of zero pressure. The minimum conductivity is Cahill's estimate of what vibrations alone would carry in the same solid fully disordered, at high temperature, and isn't the crystal's.", "An elastically stable crystal can still have unstable vibrations."], "caution": "The crystal's structure or ground state is in some doubt; see the notes after the results.", "structure": {"cell": {"a": 5.909, "b": 5.969, "c": 5.872}, "sites": [["Pd", "4a", 0.0041, 0.2496, 0], ["Ge", "4a", 0.1089, 0.367, 0.3905], ["S", "4a", 0.1153, 0.8616, 0.1113]], "relaxed_in": "r²SCAN", "starting_structure": "a calculated one, made by putting other elements into a structure from the Materials Project or the Crystallography Open Database and relaxing it with the learned potential PET-OMat"}, "values": {"bulk_modulus_GPa": 118, "shear_modulus_GPa": 63.4, "young_modulus_GPa": 161, "poisson_ratio": 0.27, "elastically_stable": true, "elastic_constants_GPa": {"C11": 234, "C12": 64.8, "C13": 60.6, "C22": 233, "C23": 53.9, "C33": 241, "C44": 48.9, "C55": 52.9, "C66": 50.6}, "density_g_per_cm3": 6.77, "hydrostatic_bulk_modulus_GPa": 118, "bulk_modulus_bounds_GPa": [118, 118], "shear_modulus_bounds_GPa": [61.1, 65.6], "universal_anisotropy_index": 0.38, "bulk_over_shear_modulus": 1.87, "young_moduli_along_x_y_z_GPa": [207, 208, 218], "linear_compressibilities_along_x_y_z_per_TPa": [2.75, 2.88, 2.82], "longitudinal_sound_speed_km_per_s": 5.47, "transverse_sound_speed_km_per_s": 3.06, "mean_sound_speed_km_per_s": 3.41, "debye_temperature_K": 392, "minimum_lattice_thermal_conductivity_W_per_m_K": 0.97}, "ground_state": {"method": "r²SCAN", "program": "dft", "energy_above_hull_meV_per_atom": 0, "magnetic_order": "none"}, "notes_on_the_results": {"notes": ["The remaining notes are on the crystal's structure and ground state.", "In r²SCAN, a gap as narrow as this crystal's is often half the real one, or less."]}, "run_times": {"this_property": ["r²SCAN relaxation in a fixed cell for the elastic constants, 6 runs (12 atoms, 12×12×12 k-mesh, 5 steps): 5.3 to 6.8 min each on 16 vCPUs (AMD EPYC), summing to 36 min."]}}